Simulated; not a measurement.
{"formula": "Ag3PO4", "space_group": "C2/c", "property": "refractive index and optical absorption", "method": {"name": "r²SCAN by independent particles, moved to HSE06's gap, without excitons, local fields, phonons or spin–orbit coupling", "program": "dft", "known_error": "In our tests on 54 crystals with direct gaps over 1.2 eV, it missed the refractive index measured below the gap by 3% on average, while Abbe numbers were about a quarter too high, and absorption near the edge was often only half the measured."}, "notes": ["The onsets share the error of HSE06's gap. In our tests on 80 compounds of Cu or Ag, HSE06 missed the measured gap by 0.35 eV on average, and was usually too narrow.", "The remaining notes are on the crystal's structure and ground state.", "r²SCAN puts Cu's and Ag's filled d levels too high, so such a compound's gap is typically 0.8 to 1.5 eV too narrow, and can close."], "structure": {"cell": {"a": 9.996, "b": 4.942, "c": 9.988, "beta": 116.16}, "sites": [["Ag", "4a", 0, 0, 0], ["Ag", "8f", 0.2369, 0.447, 0.0955], ["P", "4e", 0, 0.5084, 0.25], ["O", "8f", 0.084, 0.3278, 0.389], ["O", "8f", 0.1124, 0.312, 0.7224]], "relaxed_in": "r²SCAN", "starting_structure": "a guess, made by putting other elements into another crystal's structure, and relaxing or resizing it with learned potentials"}, "values": {"refractive_index_at_long_wavelengths": 2.01, "electronic_permittivity": 4.06, "refractive_index_at_589_nm": 2.1, "refractive_index_at_589_nm_by_polarisation": {"at 51° from a": 2.07, "along b": 2.1, "at 25° from c": 2.12}, "birefringence_at_long_wavelengths": 0.035, "birefringence_at_589_nm": 0.049, "abbe_number": null, "onset_of_direct_absorption_at_1_per_μm_eV": 2.76, "onset_above_band_gap_eV": 0.99, "onset_of_direct_absorption_at_10_per_μm_eV": 3.58, "direct_absorption_at_589_nm_per_μm": 0, "efficiency_of_an_ideal_solar_cell_0.5_μm_thick_by_direct_absorption_percent": 6.2}, "measured": ["Measured on Ag3PO4 (cubic H2_1, P-43n): refractive index 1.975 (at 589 nm).", "Measured on Ag3PO4 (cubic, H2_1 type): refractive index 1.975 (at 589 nm)."], "ground_state": {"method": "r²SCAN", "program": "dft", "energy_above_hull_meV_per_atom": 0, "magnetic_order": "none"}, "notes_on_the_results": {"notes": ["Every transition is moved up by 1.07 eV, which makes the least direct gap 2.40 eV, as in HSE06. The band gap in HSE06 is 1.77 eV, and without phonons nothing is absorbed between the two.", "The transition across r²SCAN's least direct gap, at Γ, is weak: its Kane energy 2|p|²/m is 0.07 eV, as a mean over polarisations. That is summed over the 2 transitions within about 0.03 eV of the lowest. No transition at that point up to 3.0 eV higher has a mean Kane energy of 1 eV.", "Direct absorption that is under 1 per μm, but can still matter in a thick piece, begins at the least direct gap of 2.40 eV.", "The polarisations' onsets lie close together: their spread, from where one reaches 1 per μm to where all do, is 0.08 eV.", "Up to 9 eV, the mean ε₂, smoothed, has a peak of 3.3 at 6.6 eV.", "The mean index rises by 0.0839 from 656 to 486 nm, for an Abbe number of 13.1, which doesn't count, since the crystal absorbs at or near those wavelengths.", "Sunlight (AM1.5G) offers 20.4 mA/cm² above the band gap of 1.77 eV, of which a film 500 nm thick on a mirror, with no reflection at its front, absorbs 4.7 by direct transitions. With only the radiative loss of a perfect absorber with that gap, a film's efficiency would be 6.2%. With so indirect a gap a real film also absorbs with a phonon's help, as silicon does, and could be far more efficient."]}, "run_times": {"this_property": ["HSE06 single point with band energies (16 atoms, 64 k-points, bands at 4 k-points): 31 s on 16 vCPUs (AMD EPYC).", "r²SCAN single point with independent-particle optics, 2 runs (16 atoms, 192 k-points): 11 s (1 k-point for the optics, 21 empty bands) and 2.7 min (48 empty bands) on 16 vCPUs (AMD EPYC).", "Together these used 55 vCPU-minutes."]}}